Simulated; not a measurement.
{"material": "amorphous SiO₂/largely crystalline HfO₂ with an oxide layer of 50% Gd and 50% P", "family": "dipole layers between amorphous silica and largely crystalline hafnia", "design": {"dopant": "P", "codopant": "Gd", "share": 50}, "added_cations_1e14_per_cm2": {"Gd": 3.63, "P": 3.63}, "method": "Learned potentials made this structure. NEP89 quenched the two films, and PET-MAD relaxed them, and then, with every mass set to 25 u, melted the middle of the stack at 5000 K, held it at 3200 K for 4.5 ps, cooled it to 1400 K in 9 ps and then to 100 K, and relaxed it. r²SCAN in VASP at 420 eV (PAW, Γ point, dipole correction) then relaxed it for up to 12 steps, towards 0.12 eV/Å. Atoms tagged 0 stayed where the potentials put them, and those tagged 2 moved as one body. A threshold shift is the vacuum step of a blank, which is the same stack with a layer of HfO₂, less this stack's. The learned potential is poor for open 4f shells, so it melted Y in place of Gd, and only the DFT relaxation tells the two apart. There Gd is trivalent, with its 4f electrons held in the core, so their levels are left out of the gap. In trials with P alone, no chain of bonds joined the silica to the hafnia in 3 of 16 cells. The shift of such a cell is that of two separate faces with the oxide between them, and not of a bonded gate stack. Our DFT code has no PAW file of Eu, Gd or Yb with 4f in the core, so VASP calculated these cells. The undoped ones are our DFT code's.", "check_against_measurements": "This method missed its check: for six elements, differences between mean shifts were 0.32 V off, where 0.25 was allowed and predicting no change gives 0.44. That supports a large change's direction, and not its size. The other quantities are unchecked. Measured with Gd alone, in other stacks: about −0.35 V from a cap of unknown dose, though +0.11 V without the gate's silicon overlayer (Caraveo-Frescas et al., Applied Physics Letters, 2012). No measured shift was compared for P.", "limits": "There is no silicon channel, gate metal or fixed charge, and the layer was put at the interface by hand. The potentials have no explicit long-range electrostatics. PET-MAD's energies favour large dipoles more than r²SCAN's do, so it probably exaggerates differences between layers. The slab's free faces can set its gap. The melt's height is fixed by an assumed volume for each oxide, which the added thickness mostly repeats.", "note": "This is one small glass. Its step scatters from glass to glass by 0.6 to 1.2 V, depending on the layer, so only the mean of many is a prediction. A state's shares are of its weight inside VASP's PAW spheres, and another division would give other shares.", "zero_of_the_shifts": "The blank only adds HfO₂ to HfO₂, which should shift nothing, yet its vacuum step lies 0.26 ± 0.05 V from that of the stack with no layer, for an unknown cause. So the zero of these shifts is unsure by about that much, and those from the blank were mostly more negative than the measured ones.", "threshold_shift_of_all_cells_V": {"mean": -0.364, "standard_error": 0.089, "cells": 127, "mean_from_the_stack_with_no_layer": -0.092}, "r2SCAN": {"vacuum_step_hafnia_less_silica_eV": -2.13, "slab_gap_eV": 4.103, "highest_filled_state_shares": {"O": 0.91, "Si": 0.0, "Hf": 0.0, "Gd": 0.08, "P": 0.0}, "lowest_empty_state_shares": {"O": 0.14, "Si": 0.0, "Hf": 0.86, "Gd": 0.0, "P": 0.0}, "threshold_shift_V": 0.96, "largest_force_left_eV_per_angstrom": 0.128, "dopants": {"Gd": {"effective_coordination_number": 5.33, "oxygen_bond_angstrom": 2.316, "share_of_its_oxygens_on_Si": 0.28, "share_of_its_oxygens_on_Hf": 0.28}, "P": {"effective_coordination_number": 3.94, "oxygen_bond_angstrom": 1.539, "share_of_its_oxygens_on_Si": 0.0, "share_of_its_oxygens_on_Hf": 0.56}}, "Si_O_Si_bridges": 47, "oxygens_on_one_Si": 3, "O_O_bonds": 0}, "structure_from_the_learned_potentials": {"cell_angstrom": [10.5, 10.5, 30.0], "elements": "O O O O O Si Si O O O O O O O Si O O Si O O O Si Si Si Si O O Si O O O Si O Si O O O O O O O Si O O O Si O Si O O Si Si O O Si O Si O O Si Si O O O Si O Si O O Si O Si Hf Hf Hf Hf Hf O O O O Hf O O Hf O Hf Hf Hf O O O O Hf O Hf O O O O O O O O O O O O O O O Hf Hf O Hf O Hf O O O Hf O Hf O O O O Hf O Hf O Hf Hf Hf O O O O O O O O O Hf O O O O O Gd P O O P P O O O O O Gd P O O Gd O O Gd", "tags": "111011110011111000011110100010110000011011011000010000010010110001100001212121212122212122111222111222212211211212212212111122111111212212212211111111111111111111111111", "positions_angstrom": [[2.968, 8.12, 13.261], [2.273, 7.922, 10.654], [2.228, 4.711, 10.143], [6.349, 4.383, 5.862], [6.967, 8.97, 9.396], [3.037, 7.227, 11.903], [1.86, 4.099, 11.638], [4.587, 7.154, 11.417], [3.03, 7.819, 6.214], [0.044, 4.913, 8.593], [10.364, 0.189, 10.183], [8.051, 3.714, 12.154], [8.266, 10.012, 11.606], [6.003, 5.105, 11.617], [2.865, 1.386, 10.898], [4.617, 9.996, 6.383], [5.6, 1.878, 5.868], [1.66, 4.864, 8.649], [2.139, 3.711, 7.617], [2.152, 5.903, 12.355], [7.264, 7.529, 11.534], [6.521, 3.586, 11.647], [2.472, 9.03, 9.513], [7.954, 4.515, 6.126], [6.031, 6.573, 10.996], [3.749, 8.804, 8.563], [10.024, 2.492, 7.548], [2.183, 3.877, 5.996], [6.436, 2.908, 10.158], [4.959, 3.397, 7.942], [0.092, 9.97, 12.894], [9.492, 3.223, 11.585], [3.728, 3.622, 5.566], [8.817, 10.15, 6.262], [9.662, 0.844, 5.531], [1.021, 2.878, 5.4], [1.15, 9.013, 8.561], [5.564, 2.772, 12.682], [6.289, 6.475, 9.388], [2.187, 6.271, 8.054], [0.23, 4.2, 12.038], [4.046, 2.473, 13.204], [5.723, 0.973, 8.341], [9.401, 8.373, 9.926], [2.589, 10.461, 10.244], [6.803, 7.678, 8.413], [1.872, 5.429, 5.587], [10.202, 9.527, 9.045], [5.679, 7.827, 7.244], [3.452, 1.081, 12.448], [5.149, 3.364, 6.314], [10.038, 2.383, 5.92], [9.385, 9.998, 7.764], [8.171, 4.303, 7.742], [5.798, 0.552, 6.759], [4.029, 2.098, 10.046], [9.48, 3.697, 8.49], [8.848, 3.365, 5.38], [9.621, 1.737, 12.184], [4.233, 8.568, 7.049], [7.978, 8.723, 10.672], [9.282, 3.154, 9.976], [7.244, 10.468, 6.379], [8.555, 5.945, 5.61], [9.135, 7.288, 6.329], [1.68, 2.446, 11.05], [5.314, 2.343, 9.126], [8.223, 7.359, 7.688], [0.26, 7.228, 6.507], [1.817, 6.752, 6.542], [8.934, 8.699, 5.528], [9.778, 0.204, 11.718], [0.965, 1.369, 24.184], [2.759, 6.702, 19.353], [3.56, 3.119, 23.099], [7.872, 9.922, 19.167], [8.808, 6.619, 23.075], [3.611, 2.912, 20.845], [2.443, 4.868, 22.803], [3.975, 6.011, 17.716], [7.688, 4.87, 22.791], [2.538, 2.975, 19.124], [4.93, 3.123, 24.572], [7.373, 10.113, 24.609], [6.225, 1.367, 24.195], [8.663, 1.342, 19.03], [3.561, 6.621, 23.096], [7.752, 3.28, 18.822], [8.806, 10.119, 23.074], [2.117, 3.116, 24.62], [6.868, 5.315, 18.351], [1.136, 6.622, 20.74], [3.799, 10.114, 20.919], [6.225, 4.869, 24.192], [10.175, 3.118, 24.55], [0.969, 4.866, 24.186], [3.934, 1.296, 18.781], [4.059, 8.483, 18.898], [9.351, 4.796, 18.943], [4.97, 1.375, 22.613], [4.97, 8.369, 22.612], [7.374, 6.619, 24.606], [2.116, 6.619, 24.612], [1.881, 4.864, 19.136], [7.689, 8.368, 22.788], [10.217, 1.372, 22.594], [6.317, 10.317, 20.369], [9.053, 3.164, 20.95], [10.218, 8.373, 22.596], [6.351, 2.823, 20.052], [9.419, 7.45, 14.559], [6.226, 8.366, 24.19], [8.337, 6.619, 19.002], [7.373, 3.12, 24.608], [0.969, 8.37, 24.183], [1.559, 8.275, 18.964], [3.558, 10.122, 23.095], [4.929, 10.122, 24.567], [9.072, 10.052, 20.941], [2.114, 10.12, 24.616], [2.719, 9.97, 19.074], [9.129, 6.614, 20.868], [5.059, 1.49, 20.553], [7.643, 5.632, 15.036], [10.176, 6.62, 24.55], [4.929, 6.62, 24.572], [0.975, 2.876, 20.39], [5.205, 8.487, 20.535], [1.05, 10.386, 20.219], [0.11, 8.422, 20.48], [3.96, 6.827, 20.903], [0.116, 4.8, 20.517], [8.806, 3.12, 23.076], [10.094, 1.401, 20.51], [2.442, 1.371, 22.8], [10.217, 4.867, 22.598], [1.222, 1.894, 17.851], [2.444, 8.373, 22.802], [4.968, 4.874, 22.613], [1.171, 1.032, 15.301], [10.173, 10.125, 24.549], [7.689, 1.368, 22.797], [9.315, 8.452, 18.919], [6.376, 6.021, 16.552], [3.535, 3.567, 17.312], [6.865, 7.934, 19.542], [2.411, 10.402, 17.076], [5.061, 10.164, 15.619], [10.302, 10.473, 17.052], [1.309, 6.672, 14.386], [6.336, 9.445, 16.121], [4.918, 4.882, 15.756], [8.52, 6.82, 16.887], [9.0, 6.278, 15.462], [1.091, 0.742, 16.804], [6.825, 2.765, 17.205], [10.185, 5.365, 15.524], [1.302, 8.665, 15.172], [5.966, 7.948, 16.341], [2.436, 5.377, 15.812], [5.012, 1.813, 16.654], [3.625, 4.968, 16.617], [3.052, 3.671, 12.739], [6.625, 10.107, 17.518], [2.8, 10.016, 14.41], [7.562, 9.615, 15.265], [4.039, 2.039, 14.747], [9.859, 9.629, 14.92]]}, "structure_after_r2SCAN": {"cell_angstrom": [10.5, 10.5, 30.0], "elements": "O O O O O Si Si O O O O O O O Si O O Si O O O Si Si Si Si O O Si O O O Si O Si O O O O O O O Si O O O Si O Si O O Si Si O O Si O Si O O Si Si O O O Si O Si O O Si O Si Hf Hf Hf Hf Hf O O O O Hf O O Hf O Hf Hf Hf O O O O Hf O Hf O O O O O O O O O O O O O O O Hf Hf O Hf O Hf O O O Hf O Hf O O O O Hf O Hf O Hf Hf Hf O O O O O O O O O Hf O O O O O Gd P O O P P O O O O O Gd P O O Gd O O Gd", "tags": "111011110011111000011110100010110000011011011000010000010010110001100001212121212122212122111222111222212211211212212212111122111111212212212211111111111111111111111111", "positions_angstrom": [[2.852, 8.038, 13.217], [2.282, 7.872, 10.612], [2.254, 4.667, 10.113], [6.349, 4.383, 5.862], [7.017, 8.95, 9.439], [3.023, 7.168, 11.864], [1.839, 4.086, 11.594], [4.588, 7.119, 11.438], [3.03, 7.819, 6.214], [0.044, 4.913, 8.593], [10.326, 0.245, 10.111], [8.03, 3.67, 12.174], [8.428, 9.88, 11.742], [5.994, 5.064, 11.594], [2.816, 1.381, 10.821], [4.617, 9.996, 6.383], [5.6, 1.878, 5.868], [1.66, 4.864, 8.649], [2.139, 3.711, 7.617], [2.122, 5.837, 12.259], [7.279, 7.475, 11.544], [6.5, 3.546, 11.663], [2.469, 9.006, 9.5], [7.954, 4.515, 6.126], [6.029, 6.54, 10.996], [3.749, 8.804, 8.563], [10.024, 2.492, 7.548], [2.183, 3.877, 5.996], [6.407, 2.847, 10.188], [4.959, 3.397, 7.942], [0.347, 10.024, 12.756], [9.469, 3.206, 11.585], [3.728, 3.622, 5.566], [8.817, 10.15, 6.262], [9.662, 0.844, 5.531], [1.021, 2.878, 5.4], [1.15, 9.013, 8.561], [5.545, 2.734, 12.707], [6.271, 6.48, 9.386], [2.187, 6.271, 8.054], [0.209, 4.19, 12.03], [3.997, 2.438, 13.126], [5.723, 0.973, 8.341], [9.452, 8.359, 9.95], [2.537, 10.433, 10.231], [6.803, 7.678, 8.413], [1.872, 5.429, 5.587], [10.202, 9.527, 9.045], [5.679, 7.827, 7.244], [3.426, 1.066, 12.345], [5.149, 3.364, 6.314], [10.038, 2.383, 5.92], [9.385, 9.998, 7.764], [8.171, 4.303, 7.742], [5.798, 0.552, 6.759], [3.971, 2.094, 9.974], [9.48, 3.697, 8.49], [8.848, 3.365, 5.38], [9.602, 1.711, 12.181], [4.233, 8.568, 7.049], [8.03, 8.666, 10.713], [9.264, 3.154, 9.978], [7.244, 10.468, 6.379], [8.555, 5.945, 5.61], [9.135, 7.288, 6.329], [1.618, 2.427, 11.007], [5.297, 2.335, 9.119], [8.223, 7.359, 7.688], [0.26, 7.228, 6.507], [1.817, 6.752, 6.542], [8.934, 8.699, 5.528], [9.883, 0.219, 11.668], [0.818, 1.343, 23.738], [2.577, 6.655, 18.943], [3.413, 3.093, 22.653], [7.722, 9.888, 18.745], [8.661, 6.593, 22.63], [3.459, 2.877, 20.432], [2.296, 4.841, 22.358], [3.835, 5.922, 17.35], [7.542, 4.844, 22.345], [2.33, 2.912, 18.777], [4.784, 3.097, 24.126], [7.226, 10.087, 24.163], [6.078, 1.341, 23.749], [8.478, 1.302, 18.638], [3.414, 6.594, 22.65], [7.612, 3.253, 18.409], [8.659, 10.092, 22.629], [1.97, 3.09, 24.174], [6.672, 5.255, 18.01], [0.966, 6.588, 20.324], [3.626, 10.066, 20.508], [6.078, 4.842, 23.746], [10.028, 3.092, 24.105], [0.822, 4.84, 23.74], [3.691, 1.209, 18.407], [3.868, 8.446, 18.477], [9.19, 4.778, 18.526], [4.823, 1.349, 22.168], [4.824, 8.343, 22.166], [7.227, 6.593, 24.161], [1.969, 6.593, 24.167], [1.706, 4.811, 18.76], [7.542, 8.342, 22.342], [10.07, 1.346, 22.148], [6.13, 10.276, 19.903], [8.872, 3.121, 20.508], [10.071, 8.347, 22.15], [6.135, 2.703, 19.514], [9.14, 7.315, 14.166], [6.08, 8.34, 23.745], [8.139, 6.574, 18.601], [7.226, 3.094, 24.163], [0.822, 8.344, 23.738], [1.37, 8.214, 18.557], [3.411, 10.096, 22.649], [4.782, 10.096, 24.121], [8.904, 10.027, 20.508], [1.968, 10.093, 24.17], [2.506, 9.904, 18.679], [8.961, 6.574, 20.458], [4.866, 1.414, 20.125], [7.335, 5.546, 14.692], [10.029, 6.594, 24.104], [4.782, 6.594, 24.126], [0.807, 2.872, 20.073], [5.026, 8.456, 20.093], [0.876, 10.31, 19.856], [-0.074, 8.372, 20.051], [3.775, 6.802, 20.48], [-0.05, 4.781, 20.093], [8.66, 3.094, 22.63], [9.946, 1.375, 20.054], [2.295, 1.345, 22.355], [10.071, 4.841, 22.152], [0.863, 1.752, 17.69], [2.298, 8.346, 22.357], [4.821, 4.847, 22.167], [0.758, 1.078, 15.082], [10.026, 10.098, 24.103], [7.542, 1.342, 22.352], [9.127, 8.385, 18.512], [6.095, 5.93, 16.233], [3.356, 3.48, 17.029], [6.69, 7.886, 19.157], [2.05, 10.349, 16.735], [4.783, 10.065, 15.329], [9.94, 10.376, 16.762], [1.037, 6.556, 14.159], [6.054, 9.328, 15.759], [4.678, 4.765, 15.395], [8.229, 6.783, 16.501], [8.694, 6.18, 15.096], [0.714, 0.678, 16.544], [6.785, 2.762, 16.76], [9.861, 5.257, 15.236], [0.929, 8.56, 14.967], [5.692, 7.849, 16.044], [2.184, 5.246, 15.574], [4.948, 1.685, 16.422], [3.421, 4.848, 16.291], [3.043, 3.651, 12.656], [6.453, 10.039, 17.116], [2.402, 10.007, 14.128], [7.233, 9.452, 14.842], [3.825, 2.006, 14.65], [9.536, 9.545, 14.582]]}, "run_times": ["melt and quench of 2 cells with the learned potential PET-MAD, 64 runs (168 atoms): 2,026 to 5,715 s each on 4 vCPUs (AMD EPYC, Intel Xeon).", "r²SCAN relaxation in VASP, 127 runs (168 atoms): 1,042 to 12,945 s each on 16 vCPUs (AMD EPYC, Intel Xeon).", "HSE06 single point in VASP, 4 runs (168 atoms): 2,112 to 3,821 s each on 16 vCPUs (AMD EPYC)."]}